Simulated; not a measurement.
{"formula": "LaY3Co8", "space_group": "R3m", "property": "Bader charges", "method": {"name": "r²SCAN, with Bader's analysis of the density", "program": "our DFT code", "known_error": "In our tests on over 100 crystals, our DFT code's and VASP's mean charges of an element differed by 0.01 e in the median, and by about 0.3 e at most, in perchlorates, where our DFT code's match a calculation with all the electrons."}, "notes": ["Sites are numbered by element in the order of the structure's list, and are given only where an element's atoms differ by 0.05 e or more.", "A Bader charge is not an oxidation state: in a salt it's usually smaller, and in an alloy it also counts how the atoms share the space.", "Our own script averages the atoms' charges, and gives any maximum of the density on a bond between two like atoms of a non-metal or metalloid to those atoms.", "Electrons between the atoms, as in an electride, count as an atom's unless the density has a maximum there.", "The remaining notes are on the crystal's structure and ground state.", "r²SCAN puts the magnetic metals Cr, Fe and Co too low in energy beside many of their compounds, so one that has been made can seem unstable, most of all where that element is among its competing phases.", "r²SCAN can give a metal moments that are too large, or that the real one lacks, and can choose the wrong order."], "values": {"mean_charges_e": {"La": 1.02, "Y": 1.47, "Co": -0.68}, "charges_of_unlike_sites_e": {"Co1": -0.64, "Co2": -0.67, "Co3": -0.67, "Co4": -0.7}, "mean_basin_volumes_Å3": {"La": 19.8, "Y": 14.5, "Co": 15.7}}, "structure": {"cell": {"a": 5.18, "c": 24.415}, "sites": [["La", "3a", 0, 0, 0], ["Y", "3a", 0, 0, 0.1276], ["Y", "3a", 0, 0, 0.5037], ["Y", "3a", 0, 0, 0.6306], ["Co", "3a", 0, 0, 0.3156], ["Co", "3a", 0, 0, 0.8157], ["Co", "9b", 0.1635, 0.8365, 0.4017], ["Co", "9b", 0.1707, 0.8293, 0.896]], "relaxed_in": "r²SCAN", "starting_structure": "a calculated one from the Alexandria database"}, "ground_state": {"method": "r²SCAN", "program": "our DFT code", "energy_above_hull_meV_per_atom": 97, "magnetic_order": "ferromagnetic"}, "run_times": {"this_property": ["Our DFT code, r²SCAN single point with Bader charges (12 atoms, 500 k-points, spin-polarised): 57 s on 16 vCPUs (AMD EPYC)."]}}